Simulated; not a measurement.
{"formula": "BiSc2NpO8", "space_group": "Cmmm", "property": "refractive index and optical absorption", "method": {"name": "r²SCAN by independent particles, moved to HSE06's gap, without excitons, local fields, phonons or spin–orbit coupling", "program": "dft", "known_error": "We have no test on magnets, and in our tests on 54 other crystals with direct gaps over 1.2 eV, it missed the refractive index measured below the gap by 3% on average."}, "notes": ["Spin–orbit coupling, which is left out, splits a partly filled f shell, and may change the gap and this spectrum markedly.", "The onsets share the error of HSE06's gap. We have no test on such magnets, and in our tests on four magnetic dioxides of actinides HSE06 missed the measured gap by 0.3 eV on average.", "The remaining notes are on the crystal's structure and ground state.", "A partly filled 5f shell has several states in r²SCAN, and a calculation can end in one that is up to 0.1 eV per atom above the lowest, with another gap and another ranking of the magnetic orders.", "The ground state's moments on neptunium are the spins alone, without the orbital moments that spin–orbit coupling brings. The real moments on neptunium, and their order, may be quite different, or they may vanish.", "r²SCAN puts the filled 5f levels of neptunium too high and the empty ones too low, so the real gap may be much wider than r²SCAN's, as it was by 1.5 to 2 eV in our tests of three dioxides.", "r²SCAN can choose the wrong magnetic order, or give one to a crystal that really has none."], "caution": "Some of these results are doubtful; see the notes after them.", "structure": {"cell": {"a": 6.953, "b": 6.78, "c": 6.783}, "sites": [["Bi", "2a", 0, 0, 0], ["Sc", "4l", 0, 0.5, 0.2494], ["Np", "2d", 0, 0, 0.5], ["O", "4i", 0, 0.3182, 0], ["O", "4j", 0, 0.3002, 0.5], ["O", "8o", 0.1972, 0, 0.2672]], "relaxed_in": "r²SCAN", "starting_structure": "a calculated one from the Alexandria database"}, "values": {"refractive_index_at_long_wavelengths": 3.23, "electronic_permittivity": 12.1, "refractive_index_at_589_nm": 1.71, "refractive_index_at_589_nm_by_polarisation": {"along a": 2.26, "along b": 0.0, "along c": 2.86}, "birefringence_at_long_wavelengths": 2.889, "birefringence_at_589_nm": 2.864, "abbe_number": null, "onset_of_direct_absorption_at_1_per_μm_eV": 1.12, "onset_above_band_gap_eV": 0.0, "onset_of_direct_absorption_at_10_per_μm_eV": 1.14, "direct_absorption_at_589_nm_per_μm": 0, "efficiency_of_an_ideal_solar_cell_0.5_μm_thick_by_direct_absorption_percent": 26.8}, "ground_state": {"method": "r²SCAN", "program": "dft", "energy_above_hull_meV_per_atom": 77, "magnetic_order": "antiferromagnetic"}, "notes_on_the_results": {"notes": ["Every transition is moved up by 0.77 eV, which makes the least direct gap 1.12 eV, as in HSE06. That is also its band gap.", "The transition across r²SCAN's least direct gap is weak: its Kane energy 2|p|²/m is 0.89 eV, as a mean over polarisations (0.01 along a, 2.7 along b and 0.00 along c). No transition at that point up to 3.0 eV higher has a mean Kane energy of 1 eV. But absorption is strong just above that gap, so the transition across the least direct gap doesn't describe the edge.", "Some polarisation reaches 1 per μm at 1.12 eV, but from 1.90 to 2.29 eV none does, and only at 2.56 eV do they all. By axis, it is first reached at 2.56 eV along a, 1.12 eV along b and 1.77 eV along c. In between, the strongest absorption falls back to 0.00 per μm, at 2.10 eV.", "Up to 8 eV, the mean ε₂, smoothed by 0.1 eV, has peaks of 40 at 1.3 eV, 2.2 at 2.6 eV, 3.9 at 5.7 eV and 6.5 at 7.1 eV.", "Light of 589 nm lies above the direct gap, so the index there is the real part of a complex one, which we haven't tested and which can change fast with the wavelength. The mean index rises by 0.3795 from 656 to 486 nm, for an Abbe number of 1.9, which doesn't count, since the crystal absorbs at or near those wavelengths.", "The mean indices, the absorption, its onsets and the efficiency are from n and k averaged over the three principal polarisations, whose permittivities are the eigenvalues of the complex tensor. The electronic permittivity is the mean of those eigenvalues in the static limit, and so needn't be the mean index squared. At 589 nm the three polarisations have indices of 0.00, 2.26 and 2.86, and coefficients 4πk/λ of 53, under 0.01 and under 0.01 per μm. Where the polarisations differ much, a real film or powder can be far from their mean, depending on its grains' size and orientation. For the first polarisation, ε₁ is negative, with next to no ε₂, so no transition absorbs that light and it is reflected. The index, which is the real part of a complex one, is then nearly zero. The coefficient only says how fast the light dies away inside the crystal, and counts as zero in the mean. Strong transitions at lower photon energies push at least one polarisation's ε₁ near or below zero there. Local fields and those transitions' lifetimes would move and weaken that resonance, so the values at this wavelength are only rough.", "Sunlight (AM1.5G) offers 43.8 mA/cm² above the band gap of 1.12 eV, of which a film 500 nm thick on a mirror, with no reflection at its front, absorbs 35.5. With only the radiative loss of a perfect absorber with that gap, a film's efficiency would be 26.8%. That is as uncertain as the absorption near the edge.", "At photon energies where a polarisation has a negative ε₁ and an ε₂ under 0.05, it reflects light and hardly absorbs it, so its k counts as zero in the absorption, the onsets and the efficiency. That holds for a uniform film, and for these smeared lines, which have no far tails. Lines with tails could absorb much of that light, and so could a film of very fine grains, unless all three ε₁ are negative. Counting that k would raise the efficiency from 26.8 to 33.2%. Part of the solar current comes from photon energies at which a polarisation has a negative ε₁, and a flat face would reflect over 90% of its light. Leaving those k out would lower the efficiency from 26.8 to 19.4%.", "The shift exceeds the gap that it corrects, so the strength of the absorption near the edge is uncertain. Where that absorption is strong, the index is uncertain too, even at long wavelengths. In a magnet one shift for all transitions is crude, and those within an ion's own shell, which colour many such crystals, are missing. With Bi and Np, spin–orbit coupling could lower the edge by anything from almost nothing to about 1.2 eV, and no value from this spectrum is corrected for that. If p, d or f levels of Bi and Np form a band edge, spin–orbit coupling mixes them, which can brighten a weak or forbidden transition, though not one that parity forbids, and can shrink the spread between polarisations. r²SCAN misplaces the f levels of Np, so the transitions from or to them are unreliable."]}, "run_times": {"this_property": ["HSE06 single point with band energies, 2 runs (24 atoms, 30 k-points, bands at 12 k-points, spin-polarised): 12 to 15 min each on 16 vCPUs (Intel Xeon).", "PBEsol+U single point, 4 runs (24 atoms, 12 k-points, spin-polarised): 19 to 26 s each on 4 vCPUs (Intel Xeon), summing to 89 s.", "PBEsol+U search for the lowest filling of the orbitals (24 atoms, 12 k-points, spin-polarised, light settings): 65 s on 4 vCPUs (Intel Xeon).", "r²SCAN single point with independent-particle optics, 2 runs (24 atoms, 120 k-points, spin-polarised): 59 s (1 k-point for the optics, 72 empty bands) and 99 min (114 empty bands, k·p interpolation between the k-points) on 16 vCPUs (Intel Xeon).", "Together these used 34 vCPU-hours."]}}